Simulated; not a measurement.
{"formula": "Fe2MnGa", "space_group": "Fm-3m", "property": "relaxed structure and ground state", "method": {"name": "BLYP", "program": "dft", "in_general": "The crystal is relaxed with density functional theory in a plane-wave PAW code, using BLYP, a GGA functional, with spin. DFT starts from a learned potential's guess (PET-MAD or PET-OMat) where that lies near the starting structure, and from the starting structure too where the guess goes far. A few collinear magnetic orders are tried wherever a moment survives, and the relaxation keeps the starting symmetry unless such an order lowers it. All this is at 0 K, for perfectly ordered crystals, without zero-point energy, spin–orbit coupling, a Hubbard U or long-range dispersion forces."}, "structure": {"cell": {"a": 5.767}, "sites": [["Fe", "8c", 0.25, 0.25, 0.25], ["Mn", "4a", 0, 0, 0], ["Ga", "4b", 0.5, 0.5, 0.5]], "relaxed_in": "BLYP", "starting_structure": "a calculated one from the Materials Project", "before_relaxation": {"space_group": "Fm-3m", "cell": {"a": 5.693}, "sites": [["Fe", "8c", 0.25, 0.25, 0.25], ["Mn", "4a", 0, 0, 0], ["Ga", "4b", 0.5, 0.5, 0.5]]}}, "values": {"volume_Å3_per_atom": 11.99, "density_g_per_cm3": 8.18, "formation_energy_eV_per_atom": 0.022, "band_gap_eV": 0.0, "magnetic_order": "antiferromagnetic", "net_spin_moment_μB_per_formula_unit": 0.0, "largest_atomic_spin_moment_μB": 2.34}, "notes_on_the_results": {"notes": ["Relaxed Fe₂MnGa: space group Fm-3m, 4 atoms in the primitive cell, 11.99 Å³ per atom, 8.18 g/cm³", "Neighbours: Fe has 4 Ga at 2.50 Å, 4 Mn at 2.50 Å and 6 Fe at 2.88 Å. Mn has 8 Fe at 2.50 Å and 6 Ga at 2.88 Å. Ga has 8 Fe at 2.50 Å and 6 Mn at 2.88 Å.", "Formation energy: 0.022 eV per atom, from ferromagnetic bcc Fe (space group Im-3m), α-Mn (space group I-43m, taken as ferrimagnetic, unlike the real metal) and α-Ga (space group Cmce).", "Magnetism: antiferromagnetic, with no net moment. Spins are opposed in half of the Mn–Mn pairs at 4.08 Å and in all at 5.77 Å. The spins form alternating (111) layers, 3.3 Å apart. The moments within atomic spheres, whose radii are about 0.4 of each atom's shortest bond and so grow with it, are Fe ±0.07, Mn ±2.34 μB.", "This is the lowest state found from 13 collinear starts. On the structure relaxed from parallel spins, rougher runs with fewer k-points give the states these energies in meV per Mn, by the share of Mn–Mn pairs that are opposed: this order (half at 4.08 Å), −15.1; 2/3 at 4.08 Å, −14.9; parallel, 0; no moments, +748. With each relaxed and with the full k-points, this state lies 15.9 meV per Mn below parallel spins.", "Band gap (BLYP): none, so it is a metal. The density of states at the Fermi level, averaged over about 0.1 eV, is 0.37 per eV per atom."]}, "run_times": {"this_calculation": ["The learned potential PET-OMat, first guess at the structure, which DFT may not use (4 atoms): 9 s on 4 vCPUs (AMD EPYC).", "BLYP single point, 16 runs: from 3 s (4 atoms, 9×9×9 k-mesh, light settings) to 12 s (8 atoms, 432 k-points, spin-polarised, light settings) on 4 vCPUs (AMD EPYC), summing to 91 s.", "BLYP single point (8 atoms, 2,048 k-points, spin-polarised): 6 s on 16 vCPUs (AMD EPYC).", "BLYP relaxation, 4 runs (4 atoms, spin-polarised): from 6 s (9×9×9 k-mesh, 5 steps) to 17 s (16×16×16 k-mesh, 4 steps) on 4 vCPUs (AMD EPYC), summing to 41 s.", "BLYP relaxation (8 atoms, 2,048 k-points, spin-polarised, 5 steps): 17 s on 16 vCPUs (AMD EPYC).", "BLYP single point with band energies (8 atoms, 2,048 k-points, bands at 213 k-points, spin-polarised): 9 s on 16 vCPUs (AMD EPYC).", "Together these used 18 vCPU-minutes."]}}